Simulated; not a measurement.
{"formula": "Ba2PdZn5", "space_group": "Cmcm", "property": "electric field gradients and quadrupole couplings", "method": {"name": "r²SCAN", "program": "our DFT code", "known_error": "In our tests on 74 crystals, 83 quadrupole couplings of various elements lay typically 10% from the measured ones, and within 25% four times in five, though small ones can be far off."}, "notes": ["The gradients are for atoms at rest. Vzz is the tensor's principal value of largest size. A coupling is the size of eQVzz/h, for the isotope's tabulated quadrupole moment Q (Stone, IAEA, INDC(NDS)-0833, 2021). A site's number counts its element's sites in the structure's order.", "The gradient at Pd is what is left of large parts that cancel. In our repeats of gradients over 0.3 × 10²¹ V/m² that passed our other checks, our DFT code's and VASP's sizes differed by over a quarter at 3 of 36 sites of Pd and 12 of 55 of Pt."], "caution": "Some of these results are doubtful; see the notes after them.", "values": {"sites": {"Ba1": {"Vzz_1e21_V_per_m2": 5.14, "asymmetry": 0.89, "isotope": "137Ba", "quadrupole_coupling_size_MHz": 29.3, "highest_NQR_line_MHz": 16.5}, "Ba2": {"Vzz_1e21_V_per_m2": 9.92, "asymmetry": 0.9, "isotope": "137Ba", "quadrupole_coupling_size_MHz": 56.6, "highest_NQR_line_MHz": 31.9}, "Pd": {"Vzz_1e21_V_per_m2": 8.6, "asymmetry": 0.07, "isotope": "105Pd", "quadrupole_coupling_size_MHz": 137, "highest_NQR_line_MHz": 41.1}, "Zn1": {"Vzz_1e21_V_per_m2": 2.73, "asymmetry": 0.25, "Vzz_axis": "along a", "isotope": "67Zn", "quadrupole_coupling_size_MHz": 8.05, "highest_NQR_line_MHz": 2.38}, "Zn2": {"Vzz_1e21_V_per_m2": 2.96, "asymmetry": 0.22, "Vzz_axis": "along b", "isotope": "67Zn", "quadrupole_coupling_size_MHz": 8.73, "highest_NQR_line_MHz": 2.59}, "Zn3": {"Vzz_1e21_V_per_m2": 2.32, "asymmetry": 0.21, "Vzz_axis": "at 72° to its shortest bond (to Zn)", "isotope": "67Zn", "quadrupole_coupling_size_MHz": 6.86, "highest_NQR_line_MHz": 2.04}}}, "structure": {"cell": {"a": 4.727, "b": 16.764, "c": 9.338}, "sites": [["Ba", "4a", 0, 0, 0], ["Ba", "4c", 0, 0.1994, 0.25], ["Pd", "4c", 0, 0.5651, 0.25], ["Zn", "4c", 0, 0.4091, 0.25], ["Zn", "8f", 0, 0.1867, 0.6133], ["Zn", "8f", 0, 0.3446, 0.5103]], "relaxed_in": "r²SCAN", "starting_structure": "a calculated one from the Alexandria database"}, "ground_state": {"method": "r²SCAN", "program": "our DFT code", "energy_above_hull_meV_per_atom": 88, "magnetic_order": "none"}, "notes_on_the_results": {"notes": ["At Ba1, Ba2 and Pd, a coarser mesh of k-points may change the gradient by up to a quarter, or by 0.04 × 10²¹ V/m² where it is small.", "Where the asymmetry is near 1, Vzz's sign and axis say little."]}, "run_times": {"this_property": ["Our DFT code, r²SCAN single point with electric field gradients, 2 runs (16 atoms): 24 s (540 k-points) and 26 s (270 k-points) on 16 vCPUs."]}}